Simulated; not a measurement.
{"formula": "Ti6Ni5Ir", "space_group": "C2/m", "property": "orbital make-up of the electronic states", "method": {"name": "r²SCAN, with Löwdin's projections of the states", "program": "our DFT code", "known_error": "In our tests on 61 crystals, our DFT code and VASP agreed within 0.05 eV on a centre and 1 point on a share nine times in ten, but another choice of orbitals often changes a share by 10 to 60% of itself, and typically moves a centre by 0.1 eV, or by 0.3 for an early metal's d and 0.7 for a metal's p."}, "notes": ["Our DFT code projects the states on free atoms' orbitals, made orthogonal by Löwdin's method, and our own script averages over energy, so counts and shares are approximate.", "A shell's centre is the mean energy of the middle 80% of its filled states, over all its element's atoms, and its marks are the means around their 10% and 90% points. Its count includes its share of the bonds, so a formally empty shell has one too.", "Energies are from the Fermi level, and states are counted down to −12 eV, or −17 for Ti 3d. A shell may have gaps between its marks, so its centre is a mean and needn't be a level. Weight in a distant band can pull a mark far out, and the centre too.", "Densities of states are of both spins, and are converged to about 5%, except beside narrow peaks and in dips. Those at the Fermi level are averaged over about 0.1 eV, so beside a steep edge they take in its tail.", "The rest of the states lies in shells that aren't named, such as most elements' outer s, or in no orbital, as between the atoms. Most metals' empty p shells aren't projected on, so their neighbours' counts and shares take in part of that weight.", "These states are calculated without spin–orbit coupling, which would split Ir 5d.", "The remaining notes are on the crystal's structure and ground state.", "r²SCAN can give a metal moments that are too large, or that the real one lacks, and can choose the wrong order."], "caution": "The crystal's structure or ground state is in some doubt; see the notes after the results.", "values": {"filled_shells": {"Ti 3d": {"electrons_per_atom": 2.9, "centre_eV": -2.31, "lower_mark_eV": -4.5, "upper_mark_eV": -0.4}, "Ni 3d": {"electrons_per_atom": 8.8, "centre_eV": -2.51, "lower_mark_eV": -3.7, "upper_mark_eV": -1.3}, "Ir 5d": {"electrons_per_atom": 8.0, "centre_eV": -3.88, "lower_mark_eV": -5.0, "upper_mark_eV": -2.0}}, "states_at_the_fermi_level_per_eV_per_atom": 0.67, "mean_states_per_eV_per_atom_in_ranges_from_the_fermi_level": {"−1.5 to 0 eV": 0.74, "−0.3 to 0 eV": 0.73, "0 to 0.3 eV": 0.83, "0 to 1.5 eV": 1.22}, "shares_at_the_fermi_level_percent": {"Ti 3d": 53, "Ni 3d": 28, "Ir 5d": 3, "the rest": 16}, "states_at_the_fermi_level_per_eV_per_atom_of_its_element": {"Ti 3d": 0.72, "Ni 3d": 0.44, "Ir 5d": 0.23}}, "structure": {"cell": {"a": 13.639, "b": 5.972, "c": 4.33, "beta": 111.8}, "sites": [["Ti", "4g", 0, 0.2442, 0], ["Ti", "8j", 0.1746, 0.2486, 0.705], ["Ni", "2c", 0, 0, 0.5], ["Ni", "4i", 0.1574, 0, 0.224], ["Ni", "4i", 0.3429, 0, 0.79], ["Ir", "2d", 0, 0.5, 0.5]], "relaxed_in": "r²SCAN", "starting_structure": "a calculated one from the Alexandria database"}, "ground_state": {"method": "r²SCAN", "program": "our DFT code", "energy_above_hull_meV_per_atom": 34, "magnetic_order": "antiferromagnetic", "kind_of_order_is_decided_in_this_method": false}, "notes_on_the_results": {"notes": ["Within 1.5 eV of the Fermi level the density of states, per eV and atom and averaged over about 0.1 eV, is highest (1.53) at +1.40 eV. Within 1.5 eV of the Fermi level it is lowest (0.48) at −1.35 eV.", "The remaining notes are on the crystal's structure and ground state.", "The magnetic order is undecided, since the lowest states are too close to rank with confidence.", "In its magnetic order, a distortion shifts atoms by up to 0.06 Å, which is averaged out in the structure that is given."]}, "run_times": {"this_property": ["Our DFT code, r²SCAN single point with density of states (24 atoms, 180 k-points, 1,210-point k-mesh for the density of states, spin-polarised): 15 min on 16 vCPUs (AMD EPYC)."]}}